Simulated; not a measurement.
{"formula": "Ra2ScOsO6", "space_group": "Fm-3m", "property": "relaxed structure and formation energy", "method": {"name": "r²SCAN", "program": "dft", "known_error": "On oxides and halides in our tests, it missed measured formation enthalpies by 0.07 eV per atom and volumes by 1% on average."}, "notes": ["A learned potential took the relaxation's first steps, and DFT finished it. No distortion of lower symmetry was looked for, except any that an order of spins or orbitals brings, so the crystal may be unstable against one.", "The values with spin–orbit coupling rest on a further run, with no atom moved and the spins started along c. All the others leave it out.", "The hull is built from a list of measured and predicted phases of these elements, in the same method. Most of those were relaxed by a learned potential and then loosely by DFT, which in a few left the potential's cell as it was.", "In our tests the cohesive energies of 22 transition metals missed by 0.4 eV per atom on average, and a compound carries its elements' errors in proportion.", "The formation energy is relative to bcc Ra, hcp Sc (ferromagnetic in r²SCAN, unlike the real metal; the moments lower that metal by about 40 meV per Sc atom), hcp Os and O₂ molecules.", "Our list of phases has no other structure of this formula, so none was compared.", "Nearly all the compounds of Ra from which the hull is built are copies of like elements' compounds, so a missing competing phase is likelier than usual.", "Radium has no stable isotope, so this crystal is radioactive.", "Its gap is called direct or indirect in the zone of the magnetic cell, which is twice as large as the crystal's primitive cell and folds its bands.", "The magnetic orders were compared without spin–orbit coupling, which is strong on Os, and can change which is lowest.", "r²SCAN can choose the wrong magnetic order, or give one to a crystal that really has none."], "caution": "Some of these results are doubtful; see the notes after them.", "values": {"formation_energy_eV_per_atom": -2.688, "energy_above_hull_meV_per_atom": 0, "cohesive_energy_eV_per_atom": 5.9, "band_gap_eV": 0.58, "gap_is_direct": false, "least_direct_gap_eV": 0.8, "density_g_per_cm3": 9.24, "volume_Å3_per_atom": 14.07, "magnetic_order": "antiferromagnetic", "kind_of_order_is_decided_in_this_method": true, "net_moment_μB_per_formula_unit": 0.0, "formation_energy_with_spin_orbit_eV_per_atom": -2.687, "band_gap_with_spin_orbit_eV": 0.61, "dimensions_of_bonding": 3, "is_polar": false, "nearest_neighbours_Å": {"Os–O": 1.99, "Sc–O": 2.14, "Ra–O": 2.92}, "neighbours": {"Ra": "12 O at 2.92 Å [RaO₁₂ cuboctahedron]", "Sc": "6 O at 2.14 Å [ScO₆ octahedron]", "Os": "6 O at 1.99 Å [OsO₆ octahedron]", "O": "1 Os at 1.99 Å, 1 Sc at 2.14 Å (Os–O–Sc 180°) and 4 Ra at 2.92 Å"}, "shortest_distances_of_other_pairs_Å": {"Ra–Sc": 3.58, "Ra–Os": 3.58}, "lowest_mixture_of_other_formulas": [{"formula": "Ra11Os4O24", "space_group": "I4_1/a", "share_of_atoms": 0.65, "formation_energy_eV_per_atom": -2.256, "structure_is_by_analogy": true}, {"formula": "Sc2O3", "space_group": "Ia-3", "share_of_atoms": 0.25, "formation_energy_eV_per_atom": -3.857, "structure_is_from": "the Materials Project"}, {"formula": "Ra3Os2O9", "space_group": "R-3m", "share_of_atoms": 0.078, "formation_energy_eV_per_atom": -2.051, "structure_is_by_analogy": true}, {"formula": "Os", "share_of_atoms": 0.022}], "energy_above_that_mixture_meV_per_atom": -98}, "structure": {"cell": {"a": 8.257}, "sites": [["Ra", "8c", 0.25, 0.25, 0.25], ["Sc", "4a", 0, 0, 0], ["Os", "4b", 0.5, 0.5, 0.5], ["O", "24e", 0.2592, 0, 0]], "relaxed_in": "r²SCAN", "before_relaxation": {"source": "a guess, made by putting other elements into another crystal's structure, with its cell estimated from like compounds, by learned potentials and a fit to DFT's volumes", "space_group": "Fm-3m", "cell": {"a": 8.241}, "sites": [["Ra", "8c", 0.25, 0.25, 0.25], ["Sc", "4a", 0, 0, 0], ["Os", "4b", 0.5, 0.5, 0.5], ["O", "24e", 0.2578, 0, 0]]}}, "notes_on_the_results": {"notes": ["Through its 12 O, Ra shares faces with 6 Ra, 4 Sc and 4 Os, and corners with 12 Ra. Through its 6 O, Sc shares faces with 8 Ra, and corners with 6 Os. Through its 6 O, Os shares faces with 8 Ra, and corners with 6 Sc.", "The relaxed crystal is itself among the listed phases, one built by analogy with a form of Ba₂ScOsO₆.", "Without a U, the gap in r²SCAN of a compound with moments on an open d shell can be several times too narrow."]}, "run_times": {"relaxation_and_ground_state": ["The learned potential PET-MAD, first guess at the structure, which DFT may not use (10 atoms): 13 s on 4 vCPUs (AMD EPYC).", "r²SCAN single point, 10 runs: from 6 s (10 atoms, 5×5×5 k-mesh, light settings) to 41 s (20 atoms, 54 k-points, spin-polarised, light settings) on 4 vCPUs (Intel Xeon), summing to 3.9 min.", "r²SCAN single point (20 atoms, 150 k-points, spin-polarised): 16 s on 16 vCPUs (Intel Xeon).", "r²SCAN relaxation (10 atoms, 5×5×5 k-mesh, spin-polarised, 5 steps): 56 s on 4 vCPUs (Intel Xeon).", "r²SCAN relaxation (20 atoms, 64 k-points, spin-polarised, 5 steps): 38 s on 16 vCPUs (Intel Xeon).", "r²SCAN single point with band energies, 2 runs (20 atoms, 150 k-points, spin-polarised): 9 s (bands at 12 k-points) and 35 s (bands at 68 k-points) on 16 vCPUs.", "r²SCAN single point with band energies (20 atoms, 36 k-points, bands at 11 k-points, spin-polarised): 61 s on 4 vCPUs (Intel Xeon).", "r²SCAN+SOC single point with band energies (20 atoms, 36 k-points, bands at 11 k-points): 3.1 min on 16 vCPUs (Intel Xeon).", "Together these used 1.7 vCPU-hours."]}}